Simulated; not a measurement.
{"formula": "C15H11N5O", "space_group": "P-1", "property": "Bader charges", "method": {"name": "r²SCAN+rVV10, with Bader's analysis of the density", "program": "our DFT code", "known_error": "In our tests on over 100 crystals, our DFT code's and VASP's mean charges of an element differed by 0.01 e in the median, and by about 0.3 e at most, in perchlorates, where our DFT code's match a calculation with all the electrons."}, "notes": ["Sites are numbered by element in the order of the structure's list, and are given only where an element's atoms differ by 0.05 e or more.", "A Bader charge is not an oxidation state: in a salt it's usually smaller, and in an alloy it also counts how the atoms share the space.", "Our own script averages the atoms' charges, and gives any maximum of the density on a bond between two like atoms of a non-metal or metalloid to those atoms.", "The remaining notes are on the crystal's structure and ground state.", "In a crystal of molecules, the gap in r²SCAN+rVV10 was typically 35 to 45% narrower than by G₀W₀ in our tests."], "values": {"mean_charges_e": {"C": 0.14, "H": 0.09, "O": -0.34, "N": -0.54}, "charges_of_unlike_sites_e": {"C1": 0.43, "C2": -0.05, "C3": -0.03, "C4": 0.34, "C5": -0.04, "C6": -0.04, "C7": 0.01, "C8": 0.48, "C9": -0.04, "C10": 0.53, "C11": 0.02, "C12": -0.04, "C13": 0.0, "C14": 0.54, "C15": -0.03, "H1": 0.06, "H2": 0.09, "H3": 0.09, "H4": 0.17, "H5": 0.06, "H6": 0.06, "H7": 0.09, "H8": 0.1, "H9": 0.05, "H10": 0.06, "H11": 0.13, "N1": -0.88, "N2": -0.11, "N3": -0.55, "N4": -0.64, "N5": -0.51}, "mean_basin_volumes_Å3": {"C": 10.3, "H": 6.1, "O": 12.8, "N": 14.0}}, "structure": {"cell": {"a": 5.66, "b": 9.916, "c": 11.371, "alpha": 89.61, "beta": 101.1, "gamma": 103.12}, "sites": [["C", "2i", 0.01, 0.151, 0.1337], ["C", "2i", 0.0547, 0.667, 0.439], ["C", "2i", 0.0939, 0.8762, 0.6099], ["C", "2i", 0.1204, 0.9936, 0.6985], ["C", "2i", 0.122, 0.2277, 0.4188], ["C", "2i", 0.1406, 0.3323, 0.5032], ["C", "2i", 0.1835, 0.365, 0.9584], ["C", "2i", 0.2012, 0.1559, 0.0731], ["C", "2i", 0.2707, 0.7702, 0.468], ["C", "2i", 0.2745, 0.454, 0.872], ["C", "2i", 0.2814, 0.2507, 0.9832], ["C", "2i", 0.2912, 0.873, 0.5543], ["C", "2i", 0.4404, 0.6918, 0.1608], ["C", "2i", 0.4622, 0.427, 0.8131], ["C", "2i", 0.4684, 0.2235, 0.9229], ["H", "2i", 0.0412, 0.5843, 0.3743], ["H", "2i", 0.0452, 0.387, 0.0046], ["H", "2i", 0.0548, 0.0806, 0.6549], ["H", "2i", 0.1245, 0.7871, 0.8685], ["H", "2i", 0.2751, 0.2294, 0.374], ["H", "2i", 0.3077, 0.414, 0.5233], ["H", "2i", 0.3144, 0.0302, 0.7415], ["H", "2i", 0.3013, 0.7153, 0.2057], ["H", "2i", 0.4258, 0.7696, 0.425], ["H", "2i", 0.4626, 0.9506, 0.5808], ["H", "2i", 0.4653, 0.8697, 0.0554], ["O", "2i", 0.3642, 0.6133, 0.7502], ["N", "2i", 0.0245, 0.0476, 0.2093], ["N", "2i", 0.2138, 0.9899, 0.1985], ["N", "2i", 0.2163, 0.5699, 0.832], ["N", "2i", 0.3198, 0.055, 0.1157], ["N", "2i", 0.4851, 0.4734, 0.2616]], "relaxed_in": "r²SCAN+rVV10", "starting_structure": "a measured one from the Crystallography Open Database"}, "ground_state": {"method": "r²SCAN+rVV10", "program": "our DFT code", "energy_above_hull_meV_per_atom": 336, "magnetic_order": "none"}, "run_times": {"this_property": ["Our DFT code, r²SCAN+rVV10 single point with Bader charges (64 atoms, 72 k-points): 61 s on 16 vCPUs (Intel Xeon)."]}}